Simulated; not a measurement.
{"formula": "Ag4Zn3Al", "space_group": "I4/mmm", "property": "optical response and colour of a metal", "method": {"name": "r²SCAN", "program": "dft", "known_error": "In our tests on 21 metals, its reflectance near 633 nm missed the measured one by 4 percentage points in the median, but by 19 to 28 in copper, TiN and AuAl₂, and in an earlier test by 38 in VN."}, "notes": ["The spectrum is that of independent particles, without local fields or spin–orbit coupling. The free electrons' damping isn't calculated, but taken as 0.1 eV. The transitions between bands are smeared by 0.1 eV, and their lifetimes, which would smooth peaks and dips, are left out.", "A reflectance is a flat surface's at normal incidence, and the colour is that of its mirror reflection in daylight. They and ε are means over polarisations. The film is free-standing and has that mean ε, and the sunlight is AM1.5G. The sphere is far smaller than the wavelength, and a value for a range is a mean over photon energy.", "r²SCAN puts the filled d bands of Ag too high, so any transitions from them begin too low, in a true metal by some tenths of an eV.", "The lowest plasmon is taken as the first energy at which ε₁ rises through zero with an ε₂ under 2, or under 5 if that zero is sharp. The strongest peak of energy loss can lie far higher. Over 8 eV ε₁ often grazes zero, so the plasmon can be many eV wide, and another zero could have counted. Its energy hasn't been tested against measurement."], "caution": "The crystal's structure or ground state is in some doubt; see the notes after the results.", "structure": {"cell": {"a": 4.136, "c": 14.661}, "sites": [["Ag", "8g", 0, 0.5, 0.1253], ["Zn", "2a", 0, 0, 0], ["Zn", "4e", 0, 0, 0.2497], ["Al", "2b", 0, 0, 0.5]], "relaxed_in": "r²SCAN", "starting_structure": "a calculated one from the Alexandria database"}, "values": {"unscreened_plasma_energy_of_free_electrons_eV": 8.63, "polarisation_of_plasmon_and_onset": "none, as they are those of the mean ε", "lowest_plasmon_eV": 10.24, "interband_onset_eV": null, "reflectance_percent": {"450 nm": 68, "550 nm": 70, "633 nm": 72, "650 nm": 73}, "permittivity_at_633_nm": {"ε1": -15, "ε2": 16}, "interband_ε2": {"0.5 eV": 47, "0.75 eV": 12, "1 eV": 5.2, "1.25 eV": 5.9, "1.5 eV": 16, "2 eV": 15, "3 eV": 9.7, "5 eV": 2.9}, "plasmonic_quality_−ε1/ε2_at_633_nm": 0.94, "colour_CIELAB": {"L*": 87, "a*": 1, "b*": 2, "C*": 3}, "sunlight_absorbed_by_an_opaque_piece_percent": 21, "daylight_through_a_10_nm_film_percent": 25, "width_of_hyperbolic_range_eV": 0.0, "absorption_of_a_small_sphere_in_water_um2_per_um3": {"400 to 700 nm": 15, "700 to 1350 nm": 3.0}, "mean_interband_ε2_from_800_to_2500_nm": 13}, "ground_state": {"method": "r²SCAN", "program": "dft", "energy_above_hull_meV_per_atom": 29, "magnetic_order": "none"}, "notes_on_the_results": {"notes": ["With the transitions between bands, the lowest plasmon lies at 10.24 eV, where the mean ε₁ rises through zero and ε₂, with the free electrons' part, is 1.7.", "Up to 8 eV, the mean ε₂ of the transitions between bands has a local peak of 17 at 1.7 eV. It is already over 1 at 0.3 eV, the lowest energy that is looked at, so no onset is given. A clear window, in which it stays under 1 just above the plasmon, is looked for only where the plasmon lies under 5 eV.", "At 633 nm, depending on the polarisation, it reflects 71% across c and 74% along c, a contrast of 3 points.", "Between 0.5 and 5 eV, a small sphere of it in water absorbs with its most prominent peak at 4.79 eV, where its cross-section for each volume is 176 μm² per μm³ and ε is −3.5 + 2.4i for the polarisation that absorbs most. The sphere's plasmon needs ε₁ near −3.5 and a small ε₂.", "The remaining notes are on the crystal's structure and ground state.", "The crystal's relaxation moved far from the starting structure.", "The crystal's relaxation began in space group Immm with 8 atoms in the primitive cell, and ended within 0.03 Å of the higher symmetry of space group I4/mmm."]}, "run_times": {"this_property": ["r²SCAN single point with independent-particle optics (8 atoms, 512 k-points, 98 bands, k·p interpolation between the k-points): 94 s on 4 vCPUs (Intel Xeon)."]}}